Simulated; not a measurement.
{"material": "amorphous SiO₂/largely crystalline HfO₂ with an oxide layer of 50% Sr and 50% Y", "family": "dipole layers between amorphous silica and largely crystalline hafnia", "design": {"dopant": "Sr", "codopant": "Y", "share": 50}, "added_cations_1e14_per_cm2": {"Sr": 3.63, "Y": 3.63}, "method": "Learned potentials made this structure. NEP89 quenched the two films, and PET-MAD relaxed them, and then, with every mass set to 25 u, melted the middle of the stack at 5000 K, held it at 3200 K for 4.5 ps, cooled it to 1400 K in 9 ps and then to 100 K, and relaxed it. r²SCAN at 500 eV (PAW, Γ point, dipole correction) then relaxed it for up to 12 steps, towards 0.12 eV/Å. Atoms tagged 0 stayed where the potentials put them, and those tagged 2 moved as one body. The undoped stacks' and crystalline oxides' values were calculated beforehand in the DFT code, with the same PAW files. A threshold shift is the vacuum step of a blank, which is the same stack with a layer of HfO₂, less this stack's.", "check_against_measurements": "This method missed its check: for six elements, differences between mean shifts were 0.32 V off, where 0.25 was allowed and predicting no change gives 0.44. That supports a large change's direction, and not its size. The other quantities are unchecked. Measured with Sr alone, in other stacks: the most negative of five caps of unknown dose (Kirsch et al., Applied Physics Letters, 2008), whose shifts were 0.25 to 0.6 V in size (Sivasubramani et al., VLSI Symposium 2007). Measured with Y alone, in other stacks: −0.14 V for 0.1 nm of its oxide, and −0.22 V for 0.7 nm (Zheng et al., IEEE Transactions on Electron Devices, 2022).", "limits": "There is no silicon channel, gate metal or fixed charge, and the layer was put at the interface by hand. The potentials have no explicit long-range electrostatics. PET-MAD's energies favour large dipoles more than r²SCAN's do, so it probably exaggerates differences between layers. The slab's free faces can set its gap. The melt's height is fixed by an assumed volume for each oxide, which the added thickness mostly repeats.", "note": "This is one small glass. Its step scatters from glass to glass by 0.6 to 1.2 V, depending on the layer, so only the mean of many is a prediction. A state's shares are as the DFT code divides it among the atoms, and another division would give other shares.", "zero_of_the_shifts": "The blank only adds HfO₂ to HfO₂, which should shift nothing, yet its vacuum step lies 0.26 ± 0.05 V from that of the stack with no layer, for an unknown cause. So the zero of these shifts is unsure by about that much, and those from the blank were mostly more negative than the measured ones.", "threshold_shift_of_all_cells_V": {"mean": -0.611, "standard_error": 0.078, "cells": 128, "mean_from_the_stack_with_no_layer": -0.346}, "r2SCAN": {"vacuum_step_hafnia_less_silica_eV": -1.278, "slab_gap_eV": 4.114, "highest_filled_state_shares": {"Si": 0.04, "O": 0.94, "Hf": 0.0, "Sr": 0.02, "Y": 0.0}, "lowest_empty_state_shares": {"Si": 0.0, "O": 0.4, "Hf": 0.59, "Sr": 0.0, "Y": 0.0}, "threshold_shift_V": 0.011, "largest_force_left_eV_per_angstrom": 0.106, "dopants": {"Sr": {"effective_coordination_number": 4.54, "oxygen_bond_angstrom": 2.467, "share_of_its_oxygens_on_Si": 0.94, "share_of_its_oxygens_on_Hf": 0.12}, "Y": {"effective_coordination_number": 5.16, "oxygen_bond_angstrom": 2.245, "share_of_its_oxygens_on_Si": 0.67, "share_of_its_oxygens_on_Hf": 0.33}}, "Si_O_Si_bridges": 39, "oxygens_on_one_Si": 18, "O_O_bonds": 0}, "structure_from_the_learned_potentials": {"cell_angstrom": [10.5, 10.5, 29.0], "elements": "Si O Si O O O O O O Si O O Si O O O Si O O O Si O O O Si O O O O O Si O Si Si Si Si Si Si O O O O O Si Si O O O Si O O Si O Si Si O O Si O Si O O O O Si O O O O O Si O O O O Hf O O O O Hf O O Hf O Hf Hf O O O O O Hf O Hf O Hf O Hf Hf Hf O Hf O Hf O Hf O Hf O O Hf O O Hf O Hf O O O O O O Hf Hf Hf Hf O O O O Hf O O O O O O O O O Hf O O O O O O Sr O O Y Sr Y O Y Sr O Y Sr O O", "tags": "110101100111101110000000111110101111000111001001001010011001101110010001122221121222121211112112111212122211222112112211121112211222222211112212111111111111111111", "positions_angstrom": [[6.503, 5.001, 10.751], [9.117, 2.249, 12.643], [9.562, 9.841, 6.388], [2.677, 6.154, 12.351], [8.583, 8.67, 5.78], [7.642, 4.763, 11.848], [10.127, 0.796, 10.693], [3.155, 3.699, 7.943], [9.185, 4.072, 5.684], [3.557, 5.225, 11.341], [1.933, 1.371, 11.828], [1.881, 10.446, 9.734], [7.526, 7.764, 9.63], [2.905, 9.26, 7.676], [3.552, 8.531, 10.226], [3.312, 2.234, 13.9], [2.428, 8.955, 9.215], [1.441, 1.63, 7.379], [7.373, 2.01, 5.863], [2.531, 6.176, 7.393], [7.741, 3.559, 6.314], [5.068, 5.57, 7.673], [2.299, 7.861, 5.453], [6.284, 1.317, 8.134], [1.152, 1.194, 10.382], [1.283, 2.65, 9.652], [0.125, 5.771, 10.7], [3.187, 3.684, 11.635], [5.505, 10.187, 12.663], [8.574, 0.166, 7.405], [6.749, 9.388, 12.059], [7.752, 3.458, 7.97], [1.421, 7.049, 12.915], [6.938, 2.557, 9.056], [2.408, 2.701, 12.664], [8.746, 1.28, 11.412], [7.122, 0.737, 6.878], [2.515, 6.272, 5.776], [0.587, 4.054, 7.399], [0.813, 8.075, 11.74], [1.16, 3.478, 13.345], [3.37, 5.553, 9.787], [2.121, 0.061, 5.475], [1.067, 1.28, 5.81], [9.841, 9.342, 16.376], [4.037, 5.784, 5.299], [10.129, 0.573, 5.476], [9.106, 7.867, 10.097], [3.575, 5.255, 8.228], [0.416, 9.106, 6.9], [6.051, 3.682, 9.865], [7.108, 8.424, 6.479], [5.155, 5.427, 11.663], [5.492, 5.781, 6.113], [1.964, 9.177, 6.35], [6.698, 8.866, 10.494], [7.253, 8.155, 12.975], [1.657, 3.068, 8.115], [7.347, 8.009, 8.039], [6.678, 4.252, 16.295], [6.93, 6.269, 9.852], [6.373, 9.893, 6.32], [2.073, 8.06, 14.022], [1.132, 7.93, 9.218], [0.144, 7.318, 10.337], [0.985, 2.749, 5.101], [1.237, 5.369, 5.228], [7.848, 1.909, 10.225], [6.233, 7.219, 5.847], [6.572, 4.59, 5.787], [0.334, 4.105, 5.798], [8.066, 10.45, 12.058], [9.052, 9.448, 17.812], [2.429, 8.14, 22.079], [0.666, 3.206, 23.894], [4.178, 7.026, 22.365], [5.924, 5.62, 21.88], [9.65, 3.996, 18.476], [4.168, 1.482, 20.258], [7.682, 0.4, 23.83], [5.916, 0.172, 19.723], [4.174, 3.21, 23.892], [0.672, 0.398, 23.836], [4.172, 1.775, 22.367], [7.612, 4.242, 19.958], [0.678, 7.023, 22.372], [9.339, 5.542, 19.732], [7.67, 3.209, 23.89], [1.503, 5.812, 15.887], [0.676, 6.307, 20.202], [0.672, 9.541, 19.737], [2.042, 4.021, 18.62], [9.42, 4.359, 23.467], [6.036, 6.803, 18.258], [5.951, 5.413, 19.728], [2.416, 0.363, 21.882], [9.47, 0.071, 19.726], [3.996, 9.544, 19.557], [7.738, 2.746, 18.573], [2.42, 4.358, 23.467], [4.05, 2.722, 18.52], [5.922, 2.891, 22.072], [2.302, 0.127, 19.847], [4.17, 5.65, 23.833], [0.668, 1.773, 22.365], [4.184, 8.458, 23.894], [7.692, 8.071, 18.567], [0.619, 1.615, 20.218], [5.923, 4.36, 23.461], [7.678, 8.459, 23.891], [5.928, 8.143, 22.07], [4.451, 8.049, 18.279], [9.152, 6.679, 18.121], [9.421, 5.619, 21.886], [2.532, 5.683, 19.674], [5.703, 4.016, 15.041], [9.431, 9.611, 23.463], [9.432, 8.141, 22.078], [6.098, 9.347, 18.134], [2.392, 1.376, 18.295], [5.879, 1.634, 18.321], [0.683, 8.456, 23.899], [4.251, 4.33, 19.756], [2.164, 7.7, 16.109], [0.651, 2.58, 18.287], [7.673, 1.775, 22.361], [5.931, 9.608, 23.462], [7.679, 6.795, 20.243], [0.614, 2.756, 16.268], [5.925, 0.366, 21.88], [7.669, 5.652, 23.839], [7.678, 7.026, 22.366], [4.175, 0.4, 23.835], [2.419, 2.887, 22.082], [9.426, 0.366, 21.875], [2.414, 5.615, 21.884], [9.344, 7.989, 15.606], [2.665, 6.974, 18.113], [4.251, 6.833, 20.196], [7.754, 9.46, 20.04], [0.672, 5.648, 23.844], [2.429, 9.609, 23.467], [7.647, 1.485, 20.198], [9.42, 2.893, 22.073], [3.806, 2.844, 16.593], [0.936, 9.131, 16.659], [7.437, 5.65, 16.1], [6.1, 4.146, 17.869], [6.613, 5.954, 13.773], [9.138, 4.365, 14.46], [7.676, 2.876, 16.4], [9.806, 4.525, 12.379], [3.283, 9.663, 12.192], [2.306, 3.78, 15.415], [9.553, 0.06, 15.329], [9.657, 5.864, 15.947], [9.49, 8.877, 13.365], [3.983, 8.374, 16.364], [9.406, 2.294, 14.964], [5.245, 1.623, 15.087], [9.37, 1.473, 18.235], [0.098, 6.353, 13.501]]}, "structure_after_r2SCAN": {"cell_angstrom": [10.5, 10.5, 29.0], "elements": "Si O Si O O O O O O Si O O Si O O O Si O O O Si O O O Si O O O O O Si O Si Si Si Si Si Si O O O O O Si Si O O O Si O O Si O Si Si O O Si O Si O O O O Si O O O O O Si O O O O Hf O O O O Hf O O Hf O Hf Hf O O O O O Hf O Hf O Hf O Hf Hf Hf O Hf O Hf O Hf O Hf O O Hf O O Hf O Hf O O O O O O Hf Hf Hf Hf O O O O Hf O O O O O O O O O Hf O O O O O O Sr O O Y Sr Y O Y Sr O Y Sr O O", "tags": "110101100111101110000000111110101111000111001001001010011001101110010001122221121222121211112112111212122211222112112211121112211222222211112212111111111111111111", "positions_angstrom": [[6.542, 4.981, 10.737], [9.26, 2.229, 12.513], [9.562, 9.841, 6.388], [2.725, 6.074, 12.34], [8.583, 8.67, 5.78], [7.694, 4.749, 11.818], [10.149, 0.698, 10.585], [3.155, 3.699, 7.943], [9.185, 4.072, 5.684], [3.607, 5.187, 11.308], [1.912, 1.346, 11.803], [1.956, 10.432, 9.728], [7.544, 7.748, 9.623], [2.905, 9.26, 7.676], [3.555, 8.475, 10.224], [3.429, 2.198, 13.764], [2.45, 8.926, 9.208], [1.441, 1.63, 7.379], [7.373, 2.01, 5.863], [2.531, 6.176, 7.393], [7.741, 3.559, 6.314], [5.068, 5.57, 7.673], [2.299, 7.861, 5.453], [6.284, 1.317, 8.134], [1.17, 1.158, 10.342], [1.274, 2.634, 9.645], [0.18, 5.729, 10.592], [3.246, 3.63, 11.526], [5.544, 10.222, 12.625], [8.574, 0.166, 7.405], [6.787, 9.405, 12.04], [7.752, 3.458, 7.97], [1.487, 7.011, 12.861], [6.944, 2.55, 9.045], [2.466, 2.677, 12.583], [8.806, 1.247, 11.328], [7.122, 0.737, 6.878], [2.515, 6.272, 5.776], [0.587, 4.054, 7.399], [0.871, 8.02, 11.676], [1.259, 3.474, 13.294], [3.391, 5.572, 9.777], [2.121, 0.061, 5.475], [1.067, 1.28, 5.81], [10.074, 9.304, 16.238], [4.037, 5.784, 5.299], [10.129, 0.573, 5.476], [9.124, 7.834, 10.098], [3.575, 5.255, 8.228], [0.416, 9.106, 6.9], [6.063, 3.662, 9.866], [7.108, 8.424, 6.479], [5.196, 5.4, 11.647], [5.492, 5.781, 6.113], [1.964, 9.177, 6.35], [6.722, 8.85, 10.491], [7.298, 8.198, 12.976], [1.657, 3.068, 8.115], [7.347, 8.009, 8.039], [6.893, 4.182, 16.14], [6.944, 6.254, 9.835], [6.373, 9.893, 6.32], [2.156, 8.05, 13.926], [1.132, 7.937, 9.166], [0.175, 7.289, 10.287], [0.985, 2.749, 5.101], [1.237, 5.369, 5.228], [7.89, 1.902, 10.178], [6.233, 7.219, 5.847], [6.572, 4.59, 5.787], [0.334, 4.105, 5.798], [8.095, 10.465, 12.022], [9.261, 9.367, 17.663], [2.645, 8.0, 21.897], [0.882, 3.067, 23.712], [4.394, 6.886, 22.184], [6.14, 5.48, 21.698], [9.877, 3.896, 18.327], [4.383, 1.364, 20.082], [7.898, 0.26, 23.649], [6.126, 0.062, 19.54], [4.39, 3.071, 23.711], [0.888, 0.258, 23.655], [4.388, 1.636, 22.186], [7.827, 4.136, 19.79], [0.894, 6.884, 22.191], [9.557, 5.449, 19.547], [7.886, 3.07, 23.708], [1.708, 5.768, 15.719], [0.894, 6.198, 20.03], [0.875, 9.435, 19.565], [2.266, 3.93, 18.423], [9.636, 4.219, 23.286], [6.246, 6.7, 18.077], [6.166, 5.304, 19.544], [2.632, 0.223, 21.701], [9.673, -0.035, 19.546], [4.202, 9.434, 19.374], [7.958, 2.651, 18.402], [2.636, 4.218, 23.286], [4.259, 2.608, 18.354], [6.138, 2.751, 21.891], [2.505, 0.008, 19.665], [4.386, 5.51, 23.652], [0.884, 1.633, 22.184], [4.4, 8.319, 23.712], [7.901, 7.967, 18.392], [0.838, 1.496, 20.046], [6.139, 4.22, 23.28], [7.894, 8.319, 23.71], [6.144, 8.003, 21.889], [4.665, 7.938, 18.104], [9.372, 6.592, 17.948], [9.637, 5.479, 21.705], [2.746, 5.578, 19.497], [5.878, 3.986, 14.911], [9.647, 9.472, 23.281], [9.647, 8.001, 21.897], [6.304, 9.243, 17.957], [2.604, 1.273, 18.124], [6.101, 1.537, 18.162], [0.899, 8.316, 23.718], [4.466, 4.221, 19.582], [2.331, 7.649, 16.003], [0.868, 2.476, 18.127], [7.889, 1.635, 22.18], [6.147, 9.468, 23.281], [7.89, 6.687, 20.061], [0.836, 2.691, 16.129], [6.141, 0.227, 21.698], [7.885, 5.512, 23.658], [7.894, 6.886, 22.185], [4.39, 0.26, 23.654], [2.635, 2.747, 21.9], [9.642, 0.226, 21.694], [2.63, 5.475, 21.702], [9.602, 7.944, 15.476], [2.849, 6.9, 17.965], [4.47, 6.718, 20.011], [7.957, 9.345, 19.873], [0.888, 5.508, 23.662], [2.645, 9.469, 23.286], [7.87, 1.371, 20.019], [9.636, 2.754, 21.892], [4.048, 2.743, 16.432], [1.169, 9.148, 16.546], [7.64, 5.591, 15.962], [6.328, 4.064, 17.713], [6.671, 5.999, 13.732], [9.278, 4.287, 14.347], [7.878, 2.806, 16.233], [9.876, 4.492, 12.274], [3.31, 9.678, 12.159], [2.522, 3.732, 15.328], [9.753, 0.009, 15.187], [9.87, 5.798, 15.766], [9.57, 8.859, 13.252], [4.188, 8.223, 16.179], [9.639, 2.241, 14.824], [5.443, 1.584, 14.811], [9.59, 1.381, 18.056], [0.152, 6.322, 13.422]]}, "run_times": ["melt and quench of 2 cells with the learned potential PET-MAD, 64 runs (162 atoms): 1,998 to 7,492 s each on 4 vCPUs (AMD EPYC, Intel Xeon).", "r²SCAN relaxation, 128 runs (162 atoms): 122 to 1,138 s each on 16 vCPUs (AMD EPYC, Intel Xeon).", "HSE06 single point, 4 runs (162 atoms): 464 to 1,174 s each on 16 vCPUs (AMD EPYC, Intel Xeon)."]}